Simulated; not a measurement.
{"formula": "Ca2RhCu", "space_group": "Amm2", "property": "optical response and colour of a metal", "method": {"name": "r²SCAN", "program": "dft", "known_error": "In our tests on 21 metals, its reflectance near 633 nm missed the measured one by 4 percentage points in the median, but by 19 to 28 in copper, TiN and AuAl₂, and in an earlier test by 38 in VN."}, "notes": ["The spectrum is that of independent particles, without local fields or spin–orbit coupling. The free electrons' damping isn't calculated, but taken as 0.1 eV. The transitions between bands are smeared by 0.1 eV, and their lifetimes, which would smooth peaks and dips, are left out.", "A reflectance is a flat surface's at normal incidence, and the colour is that of its mirror reflection in daylight. They and ε are means over polarisations. The film is free-standing and has that mean ε, and the sunlight is AM1.5G. The sphere is far smaller than the wavelength, and a value for a range is a mean over photon energy. The dip is the lowest clear local minimum from 390 to 750 nm, and its place is only rough.", "r²SCAN puts the filled d bands of Cu too high, so any transitions from them begin too low, in a true metal by some tenths of an eV.", "The lowest plasmon is taken as the first energy at which ε₁ rises through zero with an ε₂ under 2, or under 5 if that zero is sharp. The strongest peak of energy loss can lie far higher. Over 8 eV ε₁ often grazes zero, so the plasmon can be many eV wide, and another zero could have counted. Its energy hasn't been tested against measurement."], "values": {"unscreened_plasma_energy_of_free_electrons_eV": 2.34, "least_unscreened_plasma_energy_over_polarisations_eV": 2.16, "polarisation_of_plasmon_and_onset": "along c", "lowest_plasmon_eV": 8.84, "interband_onset_eV": null, "reflectance_percent": {"450 nm": 47, "550 nm": 53, "633 nm": 54, "650 nm": 54}, "permittivity_at_633_nm": {"ε1": -3.1, "ε2": 15}, "dip_in_reflectance": {"wavelength_nm": 410, "reflectance_percent": 44}, "interband_ε2": {"0.5 eV": 72, "0.75 eV": 36, "1 eV": 28, "1.25 eV": 20, "1.5 eV": 19, "2 eV": 14, "3 eV": 8.9, "5 eV": 3.3}, "plasmonic_quality_−ε1/ε2_at_633_nm": 0.21, "colour_CIELAB": {"L*": 78, "a*": 0, "b*": 5, "C*": 5}, "sunlight_absorbed_by_an_opaque_piece_percent": 45, "daylight_through_a_10_nm_film_percent": 33, "width_of_hyperbolic_range_eV": 0.0, "absorption_of_a_small_sphere_in_water_um2_per_um3": {"400 to 700 nm": 22, "700 to 1350 nm": 6.6}, "mean_interband_ε2_from_800_to_2500_nm": 31}, "structure": {"cell": {"a": 4.19, "b": 4.15, "c": 10.48}, "sites": [["Ca", "2a", 0, 0, 0], ["Ca", "2b", 0.5, 0, 0.283], ["Rh", "2a", 0, 0, 0.7015], ["Cu", "2b", 0.5, 0, 0.582]], "relaxed_in": "r²SCAN", "starting_structure": "a calculated one from the Alexandria database"}, "ground_state": {"method": "r²SCAN", "program": "dft", "energy_above_hull_meV_per_atom": 44, "magnetic_order": "none"}, "notes_on_the_results": {"notes": ["The free electrons' plasma energy is 2.34 eV (2.4 along a, 2.2 along b and 2.4 along c). The plasmon is given for light polarised along c, where the crystal conducts best. That polarisation's ε₁ first rises through zero at 1.23 eV, but with an ε₂ of 16 that is too damped to count as a plasmon. The lowest zero that is sharp, or has little loss, is the plasmon at 8.84 eV. By axis, the lowest plasmons are: 7.66 eV (a zero at 0.14 eV is too damped) along a, none under 8 eV (a zero at 0.35 eV is too damped) along b and none under 8 eV (a zero at 1.23 eV is too damped) along c.", "For light polarised along c, the ε₂ of the transitions between bands is already over 1 at 0.3 eV, the lowest energy that is looked at, so no onset is given. A clear window, in which it stays under 1 just above the plasmon, is looked for only where the plasmon lies under 5 eV.", "At 633 nm, by axis, ε is −13 + 16i along a, −1.4 + 14i along b and 4.6 + 14i along c. Depending on the polarisation, it reflects 69% along a, 50% along b and 43% along c, a contrast of 26 points.", "The absorption of a small sphere of it in water has no strong, clear peak between 0.5 and 5 eV, but rises to 131 μm² per μm³ by 5 eV. The sphere's plasmon needs ε₁ near −3.5 and a small ε₂.", "From 1.23 eV to 3.55 eV, ε₁ is negative for one polarisation and positive for another, and that is the widest of several such stretches. But to count as hyperbolic it has to be larger in size than ε₂ in both, and no such range is 0.05 eV wide. Within that stretch it comes nearest at 1.96 eV, where ε is −13 + 16i along a, −1.4 + 14i along b and 4.6 + 14i along c."]}, "run_times": {"this_property": ["r²SCAN single point with independent-particle optics (4 atoms, 756 k-points, 378-point k-mesh for the optics, 71 bands, k·p interpolation between the k-points): 75 s on 4 vCPUs (Intel Xeon)."]}}